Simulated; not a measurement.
{"subject": "A step of wet etching: the Si–Ge bond of Si(GeH₃)(OH)₂–GeH₃, attacked in water by HO₂⁻, as an oxidant, with 3 further water molecules", "context": "The cluster is a free molecule that stands for one site of SiGe, with no lattice to hold it. The etchant is met in the SC-1 clean. Clusters and etchants are crossed systematically, so this needn't be a workable etch, and one step's rate isn't a film's etch rate.", "cluster_smiles": "O[Si:1](O)([GeH3])[GeH3:2]", "etchant_smiles": "[O-:3][OH:4]", "numbered_atoms": "1 is the centre, 2 leaves it, and 3 or an atom like it attacks, and parts from 4. Protons on N, O, S and halogens are free to move, so the names are of the starting forms.", "total_charge": -1, "method": {"search": "A learned potential (OrbMol-v2), with a correction for the solvent that we fitted to DFT, searched at random for the complexes, intermediates and saddles, with protons passing directly or by way of the other molecules. It kept only paths on which the named etchant breaks the named bond, though a water may bind the centre too, and which leave the cluster's other bonds whole. So an attack by another of the molecules, on another bond or on a capping group may be faster. Most of that search ran on a quicker network that we taught to copy the potential, which then refined the lowest. All structures are closed shells, so no path by way of radicals, or of the solid's own electrons and holes, was searched.", "structures_and_vibrations": "B3LYP-D4 in PySCF, in a C-PCM continuum of water with SMD's radii (but at least 2 Å for metals), then converged the lowest candidates, followed each saddle downhill to both its ends by relaxations in short steps, and gave the vibrations, by differences of its forces. Its basis is def2-SVP on H to F, and def2-TZVP on heavier atoms without the main groups' f functions, with diffuse functions on N, chalcogens and halogens. Every structure, vibration and energy here is from DFT or beyond. ", "energies": "Final energies are single points by PySCF, in the def2-TZVPD basis with density fitting, in SMD's continuum of water at 25 °C, with SMD18's radii for Br and I and at least 2 Å for each metal. Elements past Kr have def2's scalar-relativistic core potentials, and there is no other relativity, no spin–orbit coupling and no counterpoise correction. The second continuum is C-PCM, with 1.2 times the van der Waals radii (1.32 Å for H, and at least 2.4 Å for metals) and no surface tensions. The values in a vacuum are on the same structures. There most ions with two or more negative charges don't bind their last electrons, which only the basis holds in. CCSD(T) is a composite estimate of its basis limit in a vacuum, with ωB97M-V's solvation energy added: Hartree–Fock in quadruple zeta, MP2's correlation extrapolated from triple and quadruple zeta (both by PySCF), and Psi4's DLPNO-CCSD(T) less its local MP2 in triple zeta, with its normal cut-offs, but for a tight one on pairs and looser ones on triples. The bases are jun-cc-pV(n+d)Z for H, B to F and Al to Cl, cc-pwCVnZ for the d block, and aug-cc-pwCVnZ less its highest diffuse shell for the heavier p block, with core potentials from Cu on. The d block's outer cores and the heavier p block's d shells are correlated, and other cores are frozen. On 14 small reactions of ours, the local approximation was 0.014 eV (0.6% of their mean size) from canonical CCSD(T) on average, and at most 0.04 eV (3%), and bound every complex a little too weakly.", "charges_and_bond_orders": "Charges, Wiberg's bond orders (both in intrinsic atomic orbitals) and frontier levels are ωB97M-V's in SMD. Atoms are numbered by their lines in that point's own structure, and angles are in degrees.", "free_energies": "A free energy adds to each method's energy the zero-point and thermal terms of a rigid rotor and harmonic oscillator, with Grimme's free-rotor entropy for soft modes, at 1 mol/L. Each state is the lowest arrangement that was found for it, with no symmetry number or entropy of conformers, so values are for one bond. Changes of conformer and of hydrogen bonds, the moves of protons away from an intermediate's centre or within the reactants' and products' complexes, and a metal's uptake of water are all taken to be fast.", "barriers_and_rates": "The barrier is the largest rise in free energy along the path, from the separate reactants, their complex, or any intermediate that is reached before that rise's top. B3LYP-D4, with estimated thermal terms, judges which minima off the path are so reached. But where such a minimum seemed deep enough to raise the barrier, and its way in lay within about 30 kJ/mol of that top, ωB97M-V at 25 °C settles it for all methods. Every method's barrier is along the path that is lowest by ωB97M-V, which needn't be its own lowest. Rates are Eyring's, with no tunnelling or recrossing. The continuum is that of pure water at 25 °C at every temperature, which is a rough stand-in for a hot or concentrated bath, and its own entropy is counted in the energy. Bringing molecules together costs a gas's entropy here, so a barrier from the separate reactants probably grows too fast with temperature, by roughly 15 kJ/mol in 100 K, and these rates give no reliable activation energy."}, "known_errors": "These calculations missed their check against measurements, in every method. On 31 measured rates of molecules in water, ωB97M-V's barriers are 13 kJ/mol (17%) off on average, which is over a hundredfold in rate. It orders 49 of 53 clearly different pairs of molecules' rates rightly, but its differences are about as far off as the measured ones are large. Against 19 etch rates of Si, Ge and their compounds, each taken as one site's barrier, it's 27 kJ/mol (30%) off, and orders only 16 of 21 clear pairs rightly, so it doesn't predict selectivities. Its 22 activation energies are 30 kJ/mol (51%) too low on average. No molecule tested an oxidation, fluoride's attack on Si, or any bond of Si or Ge but Si–O, and nothing tested HfO₂, ZrO₂, a low-k film or any III–V compound but AlN. For bonds of Ge, ωB97M-V rightly makes SiGe slower than Si in TMAH, but with a barrier 40 kJ/mol (46%) too high. That of Ge in H₂O₂ is 57 (83%) too high, which wrongly makes it slower than Si there, though it really etches far faster. In our oxidations by peroxides, ωB97M-V is on average 14 kJ/mol (about 12% of the barrier) above CCSD(T) at 100 highest saddles whose O–O is over 1.7 Å, by up to 49, but on average level with it at 292 shorter ones. So a barrier with a long O–O is probably too high, and its choice between two mechanisms with unlike O–O lengths is unreliable. The products' complex is the lowest oxidised form that was found, which may lie further steps beyond the last saddle. In our own tests, three new searches in place of the one, with an earlier and less thorough way of following them up, moved 102 barriers by 4 kJ/mol (6%) on average, 13 of them by over 10, and by at most 26. Converging and vibrating the structures again in a triple-zeta basis on every atom moved 21 smaller cases' barriers by 1.2 kJ/mol (1.4%) on average, and by at most 4. The forces leave out the grid's response. Adding it, on a finer grid, moved 34 structures' free energies by 0.3 kJ/mol on average (0.4% of a typical barrier), and by at most 3.", "separate_reactants": {"about": "The zero of every level is the cluster alone at 1 mol/L, and the etchant together with its waters at 1 mol/L, each in the continuum. The etchant's waters are arranged as in a further search, for forms with fewer hydrogen bonds, whose softer vibrations lower the free energy. ", "cluster": {"centre": "Si2", "centre's_charge": 1.14, "centre's_neighbours": [{"atoms": "Si2–Ge5", "group": "GeH₃, which leaves", "length_ang": 2.399, "bond_order": 0.91, "charge": 0.15}, {"atoms": "Si2–O1", "group": "OH", "length_ang": 1.664, "bond_order": 0.75, "charge": -0.91, "hydrogen_bonds_accepted": 0, "angle_from_the_leaving_atom": 110}, {"atoms": "Si2–O3", "group": "OH", "length_ang": 1.664, "bond_order": 0.75, "charge": -0.91, "hydrogen_bonds_accepted": 0, "angle_from_the_leaving_atom": 110}, {"atoms": "Si2–Ge4", "group": "GeH₃", "length_ang": 2.386, "bond_order": 0.94, "charge": 0.19, "angle_from_the_leaving_atom": 115}], "highest_filled_eV": -9.09, "lowest_empty_eV": 0.843}, "etchant_with_its_waters": {"molecules": "HO₂⁻ + 3 H₂O", "highest_filled_eV": -8.871, "imaginary_modes_counted_as_real_per_cm": ["54i"]}}, "mechanism": "oxidation in several steps", "lowest_path_found": [{"point": "the reactants' complex", "molecules": "Ge₂SiH₇O₂⁻ + H₂O₂ + 3 H₂O", "free_energy_at_25_C_kJ_per_mol": {"ωB97M-V": -4.1, "PBE0-D3(BJ)": -9.7, "r²SCAN-D4": -13.7, "LC-ωPBE-D3(BJ)": -0.6, "CCSD(T)": -5.2, "ωB97M-V in C-PCM": -12.9}, "energy_without_thermal_terms_by_ωB97M-V_kJ_per_mol": -79.9, "centre": "Si2", "centre's_charge": 1.17, "centre's_neighbours": [{"atoms": "Si2–Ge5", "group": "GeH₃, which leaves", "length_ang": 2.404, "bond_order": 0.89, "charge": 0.13}, {"atoms": "Si2–O1", "group": "O", "length_ang": 1.611, "bond_order": 0.91, "charge": -1.02, "hydrogen_bonds_accepted": 3, "angle_from_the_leaving_atom": 112}, {"atoms": "Si2–O3", "group": "OH", "length_ang": 1.674, "bond_order": 0.72, "charge": -0.94, "hydrogen_bonds_accepted": 0, "angle_from_the_leaving_atom": 105}, {"atoms": "Si2–Ge4", "group": "GeH₃", "length_ang": 2.412, "bond_order": 0.86, "charge": 0.09, "angle_from_the_leaving_atom": 109}], "imaginary_modes_counted_as_real_per_cm": ["8i"]}, {"point": "saddle 1", "what": "Between the two ends of its descents, Si2–O6 forms.", "unstable_mode_per_cm": "84i", "that_mode_mostly_changes": ["Si2–O6"], "free_energy_at_25_C_kJ_per_mol": {"ωB97M-V": 30.0, "PBE0-D3(BJ)": 34.7, "r²SCAN-D4": 26.5, "LC-ωPBE-D3(BJ)": 39.3, "CCSD(T)": 35.6, "ωB97M-V in C-PCM": 24.7}, "energy_without_thermal_terms_by_ωB97M-V_kJ_per_mol": -52.1, "centre": "Si2", "centre's_charge": 1.17, "centre's_neighbours": [{"atoms": "Si2–Ge5", "group": "GeH₃, which leaves", "length_ang": 2.389, "bond_order": 0.9, "charge": 0.16}, {"atoms": "Si2–O1", "group": "OH", "length_ang": 1.703, "bond_order": 0.67, "charge": -0.94, "hydrogen_bonds_accepted": 0, "angle_from_the_leaving_atom": 98}, {"atoms": "Si2–O3", "group": "OH", "length_ang": 1.667, "bond_order": 0.74, "charge": -0.93, "hydrogen_bonds_accepted": 0, "angle_from_the_leaving_atom": 120}, {"atoms": "Si2–Ge4", "group": "GeH₃", "length_ang": 2.395, "bond_order": 0.89, "charge": 0.13, "angle_from_the_leaving_atom": 117}, {"atoms": "Si2–O6", "group": "O(O)", "length_ang": 2.422, "bond_order": 0.18, "charge": -0.55, "hydrogen_bonds_accepted": 2, "angle_from_the_leaving_atom": 77}]}, {"point": "intermediate 1", "what": "an adduct", "molecules": "Ge₂SiH₉O₄⁻ + 3 H₂O", "free_energy_at_25_C_kJ_per_mol": {"ωB97M-V": 7.0, "PBE0-D3(BJ)": 10.9, "r²SCAN-D4": -1.5, "LC-ωPBE-D3(BJ)": 26.1, "CCSD(T)": 6.6, "ωB97M-V in C-PCM": -9.2}, "energy_without_thermal_terms_by_ωB97M-V_kJ_per_mol": -73.1, "centre": "Si2", "centre's_charge": 1.3, "centre's_neighbours": [{"atoms": "Si2–Ge5", "group": "GeH₃, which leaves", "length_ang": 2.444, "bond_order": 0.79, "charge": 0.09}, {"atoms": "Si2–O1", "group": "OH", "length_ang": 1.695, "bond_order": 0.67, "charge": -0.89, "hydrogen_bonds_accepted": 1, "angle_from_the_leaving_atom": 120}, {"atoms": "Si2–O3", "group": "OH", "length_ang": 1.694, "bond_order": 0.69, "charge": -0.92, "hydrogen_bonds_accepted": 0, "angle_from_the_leaving_atom": 125}, {"atoms": "Si2–Ge4", "group": "GeH₃", "length_ang": 2.513, "bond_order": 0.71, "charge": -0.01, "angle_from_the_leaving_atom": 91}, {"atoms": "Si2–O6", "group": "O(O)", "length_ang": 1.8, "bond_order": 0.53, "charge": -0.59, "hydrogen_bonds_accepted": 0, "angle_from_the_leaving_atom": 82}]}, {"point": "saddle 2", "what": "Between the two ends of its descents, Ge5–O6 forms, Si2–Ge5 breaks, O6–O7 breaks and H12 moves from O3 to O7.", "unstable_mode_per_cm": "419i", "that_mode_mostly_changes": ["O6–O7", "Ge5–O6"], "free_energy_at_25_C_kJ_per_mol": {"ωB97M-V": 24.6, "PBE0-D3(BJ)": 16.3, "r²SCAN-D4": -12.2, "LC-ωPBE-D3(BJ)": 53.3, "CCSD(T)": 14.7, "ωB97M-V in C-PCM": 17.9}, "energy_without_thermal_terms_by_ωB97M-V_kJ_per_mol": -53.0, "centre": "Si2", "centre's_charge": 1.35, "centre's_neighbours": [{"atoms": "Si2–Ge5", "group": "GeH₃, which leaves", "length_ang": 2.589, "bond_order": 0.56, "charge": 0.07}, {"atoms": "Si2–O1", "group": "OH", "length_ang": 1.687, "bond_order": 0.69, "charge": -0.92, "hydrogen_bonds_accepted": 0, "angle_from_the_leaving_atom": 90}, {"atoms": "Si2–O3", "group": "OH", "length_ang": 1.724, "bond_order": 0.61, "charge": -0.91, "hydrogen_bonds_accepted": 1, "angle_from_the_leaving_atom": 166}, {"atoms": "Si2–Ge4", "group": "GeH₃", "length_ang": 2.422, "bond_order": 0.82, "charge": 0.08, "angle_from_the_leaving_atom": 92}, {"atoms": "Si2–O6", "group": "O(O)", "length_ang": 1.712, "bond_order": 0.66, "charge": -0.58, "hydrogen_bonds_accepted": 0, "angle_from_the_leaving_atom": 70}], "other_changing_bonds": [{"atoms": "Ge5–O6", "length_ang": 2.559, "bond_order": 0.16}, {"atoms": "O6–O7", "length_ang": 1.623, "bond_order": 0.81}]}, {"point": "the products' complex", "molecules": "Ge₂SiH₇O₃⁻ + 4 H₂O", "free_energy_at_25_C_kJ_per_mol": {"ωB97M-V": -462.3, "PBE0-D3(BJ)": -446.0, "r²SCAN-D4": -461.0, "LC-ωPBE-D3(BJ)": -450.9, "CCSD(T)": -466.1, "ωB97M-V in C-PCM": -467.2}, "energy_without_thermal_terms_by_ωB97M-V_kJ_per_mol": -546.4, "centre": "Si2", "centre's_charge": 1.56, "centre's_neighbours": [{"atoms": "Si2–Ge5", "group": "GeH₃(O), which leaves", "length_ang": 3.162, "bond_order": 0, "charge": 0.83}, {"atoms": "Si2–O1", "group": "O(Ge)", "length_ang": 1.652, "bond_order": 0.72, "charge": -0.99, "hydrogen_bonds_accepted": 0}, {"atoms": "Si2–O3", "group": "OH", "length_ang": 1.662, "bond_order": 0.71, "charge": -0.95, "hydrogen_bonds_accepted": 0}, {"atoms": "Si2–Ge4", "group": "GeH₃", "length_ang": 2.405, "bond_order": 0.82, "charge": 0.05}, {"atoms": "Si2–O7", "group": "O", "length_ang": 1.595, "bond_order": 0.95, "charge": -1.08, "hydrogen_bonds_accepted": 2}], "imaginary_modes_counted_as_real_per_cm": ["33i"]}], "barrier": {"at_25_C_kJ_per_mol": {"ωB97M-V": 34.1, "PBE0-D3(BJ)": 44.4, "r²SCAN-D4": 40.2, "LC-ωPBE-D3(BJ)": 53.9, "CCSD(T)": 40.8, "ωB97M-V in C-PCM": 37.6}, "range_over_the_methods_kJ_per_mol": 19.8, "that_range_as_percent_of_ωB97M-V's_barrier": 58, "by_ωB97M-V_it_runs": "from the reactants' complex to saddle 1", "its_parts_by_ωB97M-V_kJ_per_mol": {"energy_in_a_vacuum": 41.9, "the_continuum": -14.1, "zero_point_energy": 0.4, "thermal_enthalpy": -2.6, "minus_T_times_entropy": 8.5}, "the_same_rise_by_the_structures'_B3LYP-D4_kJ_per_mol": 50.0}, "rates": [{"celsius": 25, "barrier_by_ωB97M-V_kJ_per_mol": 34.1, "log10_of_the_rate_per_second_with_1_mol_per_L_of_etchant": {"ωB97M-V": 6.8, "PBE0-D3(BJ)": 5.0, "r²SCAN-D4": 5.8, "LC-ωPBE-D3(BJ)": 3.4, "CCSD(T)": 5.6, "ωB97M-V in C-PCM": 6.2}, "log10_of_the_dilute_rate_constant_from_the_separate_reactants_by_ωB97M-V_L_per_mol_s": 7.5}, {"celsius": 80, "barrier_by_ωB97M-V_kJ_per_mol": 42.3, "log10_of_the_rate_per_second_with_1_mol_per_L_of_etchant": {"ωB97M-V": 6.6, "PBE0-D3(BJ)": 5.9, "r²SCAN-D4": 6.8, "LC-ωPBE-D3(BJ)": 3.2, "CCSD(T)": 5.8, "ωB97M-V in C-PCM": 7.2}}], "other_minima": [{"point": "intermediate 2", "what": "an intermediate with the bond broken and a new group on the centre", "molecules": "GeSiH₆O₄ + GeH₃⁻ + 3 H₂O", "free_energy_at_25_C_kJ_per_mol": {"ωB97M-V": -6.6, "PBE0-D3(BJ)": -0.3, "r²SCAN-D4": -8.9, "LC-ωPBE-D3(BJ)": 21.1, "CCSD(T)": -1.1, "ωB97M-V in C-PCM": -15.7}, "energy_without_thermal_terms_by_ωB97M-V_kJ_per_mol": -86.1, "centre": "Si2", "centre's_charge": 1.53, "centre's_neighbours": [{"atoms": "Si2–Ge5", "group": "GeH₃, which leaves", "length_ang": 4.512, "bond_order": 0, "charge": -0.37}, {"atoms": "Si2–O1", "group": "OH", "length_ang": 1.639, "bond_order": 0.78, "charge": -0.9, "hydrogen_bonds_accepted": 0, "angle_from_the_leaving_atom": 51}, {"atoms": "Si2–O3", "group": "OH", "length_ang": 1.627, "bond_order": 0.81, "charge": -0.93, "hydrogen_bonds_accepted": 0, "angle_from_the_leaving_atom": 86}, {"atoms": "Si2–Ge4", "group": "GeH₃", "length_ang": 2.374, "bond_order": 0.92, "charge": 0.17, "angle_from_the_leaving_atom": 158}, {"atoms": "Si2–O6", "group": "O(O)", "length_ang": 1.702, "bond_order": 0.62, "charge": -0.55, "hydrogen_bonds_accepted": 1, "angle_from_the_leaving_atom": 77}]}], "ways_into_side_wells": [{"from": "intermediate 1", "to": "intermediate 2", "point": "saddle 3", "what": "Between the two ends of its descents, Si2–Ge5 breaks.", "unstable_mode_per_cm": "78i", "that_mode_mostly_changes": ["Si2–Ge5"], "free_energy_at_25_C_kJ_per_mol": {"ωB97M-V": 10.6, "PBE0-D3(BJ)": 17.5, "r²SCAN-D4": 7.9, "LC-ωPBE-D3(BJ)": 36.4, "CCSD(T)": 16.3, "ωB97M-V in C-PCM": 0.0}, "energy_without_thermal_terms_by_ωB97M-V_kJ_per_mol": -69.9, "centre": "Si2", "centre's_charge": 1.45, "centre's_neighbours": [{"atoms": "Si2–Ge5", "group": "GeH₃, which leaves", "length_ang": 3.142, "bond_order": 0.27, "charge": -0.32}, {"atoms": "Si2–O1", "group": "OH", "length_ang": 1.669, "bond_order": 0.7, "charge": -0.88, "hydrogen_bonds_accepted": 1, "angle_from_the_leaving_atom": 83}, {"atoms": "Si2–O3", "group": "OH", "length_ang": 1.657, "bond_order": 0.74, "charge": -0.9, "hydrogen_bonds_accepted": 0, "angle_from_the_leaving_atom": 83}, {"atoms": "Si2–Ge4", "group": "GeH₃", "length_ang": 2.383, "bond_order": 0.89, "charge": 0.15, "angle_from_the_leaving_atom": 81}, {"atoms": "Si2–O6", "group": "O(O)", "length_ang": 1.718, "bond_order": 0.61, "charge": -0.55, "hydrogen_bonds_accepted": 1, "angle_from_the_leaving_atom": 176}]}], "net_reaction": {"about": "That bond's reaction with the neutral reagent, between separate molecules in the continuum with no explicit water, each at 1 mol/L but for water, which is pure. The path's own products may differ from these, as by taking up water. Against eight measured equilibria, ωB97M-V's net reactions are 28 kJ/mol (109%) too favourable for the four in which HF replaces a borate's OH, and 6 (47%) off on average for the rest.", "smiles": "OO + O[Si](O)([GeH3])[GeH3] >> O + O[Si](O)([GeH3])[O][GeH3]", "free_energy_at_25_C_kJ_per_mol": {"ωB97M-V": -470.1, "PBE0-D3(BJ)": -449.2, "r²SCAN-D4": -461.9, "LC-ωPBE-D3(BJ)": -463.4, "CCSD(T)": -476.9, "ωB97M-V in C-PCM": -467.3}, "energy_without_thermal_terms_by_ωB97M-V_kJ_per_mol": -485.3}, "starts_in_the_search": 8647, "series": ["Si–GeH₃, with OH or GeH₃ on the centre, in which what changes is the number of GeH₃ groups on the centre", "Si(GeH₃)–GeH₃, with H or OH on the centre, in which what changes is the number of OH groups on the centre", "Si(GeH₃)–GeH₃, with OH or F on the centre, in which what changes is the number of F groups on the centre", "M(OH)₂ with two M′H₃ groups, one of which leaves, in which what changes is the elements M and M′", "Si(GeH₃)(OH)₂–GeH₃ with each etchant"], "structures_ang": {"the separate cluster": ["O -1.335 -1.035 1.150", "Si -0.541 0.064 0.185", "O -1.574 1.255 -0.349", "Ge 1.015 1.164 1.622", "Ge 0.428 -1.064 -1.697", "H -1.884 -1.717 0.731", "H -2.167 1.060 -1.092", "H 0.290 1.842 2.804", "H 2.030 0.153 2.190", "H 1.793 2.245 0.845", "H 1.190 -0.071 -2.600", "H 1.421 -2.152 -1.238", "H -0.665 -1.744 -2.552"], "the reactants' complex": ["O 0.908 0.199 0.029", "Si -0.363 0.552 -0.897", "O -1.181 1.892 -0.319", "Ge -1.922 -1.288 -0.934", "Ge 0.270 1.110 -3.149", "O -0.470 1.793 2.374", "O 0.957 1.639 2.204", "O 0.670 -1.917 1.592", "O 3.315 0.044 -1.117", "O -1.073 -0.657 3.245", "H 1.013 1.096 1.346", "H -1.112 1.972 0.661", "H -3.062 -1.080 -1.964", "H -1.248 -2.634 -1.302", "H -2.610 -1.504 0.437", "H 1.046 -0.053 -3.813", "H -0.946 1.406 -4.059", "H 1.191 2.353 -3.211", "H -0.742 0.907 2.758", "H 0.786 -1.151 0.951", "H 0.270 -2.628 1.069", "H 3.134 -0.150 -2.048", "H 2.411 0.103 -0.695", "H -0.452 -1.194 2.683", "H -0.788 -0.811 4.158"], "saddle 1": ["O 0.189 -0.405 -3.466", "Si 0.157 -0.410 -1.763", "O -0.150 -2.024 -1.485", "Ge -1.682 1.025 -1.222", "Ge 2.353 0.461 -1.399", "O 0.370 -0.456 0.649", "O -0.258 -1.685 1.133", "O 2.589 -0.686 2.109", "O -0.529 1.403 2.295", "O -2.420 -0.586 2.484", "H -0.609 -0.733 -3.909", "H -0.299 -2.195 -0.524", "H -2.474 1.473 -2.482", "H -2.714 0.360 -0.281", "H -1.222 2.329 -0.527", "H 3.336 -0.637 -0.927", "H 2.368 1.567 -0.321", "H 2.970 1.084 -2.678", "H -1.100 -1.371 1.549", "H 1.781 -0.583 1.525", "H 3.332 -0.677 1.488", "H -0.143 0.747 1.634", "H -0.835 2.143 1.751", "H -1.881 0.243 2.515", "H -3.132 -0.390 1.856"], "intermediate 1": ["O 0.207 0.612 -0.086", "Si -1.150 -0.362 -0.379", "O -1.382 -1.620 0.731", "Ge -2.532 1.116 1.110", "Ge -2.589 0.118 -2.294", "O -0.344 -1.424 -1.589", "O 0.710 -2.313 -1.038", "O 1.336 0.763 2.374", "O 2.624 -0.360 -1.074", "O 3.781 0.107 1.335", "H 1.021 0.371 -0.584", "H -0.894 -2.423 0.485", "H -4.062 0.789 1.177", "H -2.126 1.134 2.623", "H -2.533 2.637 0.740", "H -3.956 -0.600 -2.110", "H -2.946 1.631 -2.326", "H -2.136 -0.234 -3.739", "H 1.506 -1.728 -1.080", "H 0.844 0.754 1.513", "H 1.260 1.672 2.700", "H 3.177 -0.078 -1.818", "H 3.155 -0.213 -0.248", "H 2.939 0.350 1.799", "H 4.089 -0.699 1.777"], "saddle 2": ["O -2.618 -1.372 0.824", "Si -1.227 -0.570 0.306", "O -1.871 1.017 0.105", "Ge 0.191 0.060 2.166", "Ge -0.019 -2.841 0.020", "O -0.798 -0.814 -1.333", "O -1.236 0.349 -2.377", "O 1.094 1.783 -2.057", "O 2.709 -0.179 -0.868", "O -0.074 3.101 0.120", "H -3.344 -0.777 1.069", "H -2.052 1.160 -0.847", "H 1.600 0.532 1.713", "H 0.457 -1.119 3.136", "H -0.357 1.222 3.041", "H -0.652 -3.887 -0.949", "H 1.478 -2.783 -0.427", "H 0.055 -3.604 1.387", "H -0.392 0.872 -2.362", "H 0.774 2.302 -1.283", "H 1.683 1.098 -1.669", "H 2.598 0.053 0.069", "H 2.276 -1.047 -0.938", "H 0.463 3.069 0.927", "H -0.738 2.375 0.227"], "the products' complex": ["O -0.629 2.301 1.240", "Si -0.314 0.778 0.683", "O -1.581 -0.102 1.302", "Ge 1.699 0.046 1.778", "Ge 0.194 3.889 0.936", "O 1.508 -1.117 -1.834", "O -0.163 0.667 -0.901", "O -2.022 -0.559 -2.289", "O 0.599 -3.220 -0.362", "O -2.044 -2.372 -0.184", "H 1.304 -1.218 -2.775", "H -1.765 -0.959 0.839", "H 1.764 0.455 3.274", "H 2.989 0.619 1.137", "H 1.885 -1.494 1.767", "H 1.712 3.639 0.947", "H -0.289 4.407 -0.429", "H -0.258 4.789 2.093", "H 0.874 -0.402 -1.497", "H -2.815 -0.004 -2.311", "H -1.339 -0.027 -1.768", "H 0.962 -2.484 -0.921", "H 0.991 -3.070 0.512", "H -1.129 -2.739 -0.239", "H -2.133 -1.824 -0.999"], "intermediate 2": ["O 0.170 -1.049 -1.434", "Si 1.405 -0.125 -0.879", "O 1.287 1.456 -1.245", "Ge 3.425 -1.052 -1.713", "Ge -2.993 0.118 0.097", "O 1.388 -0.110 0.823", "O 1.504 -1.466 1.332", "O -1.028 -1.987 1.953", "O -0.588 2.960 -0.104", "O -0.514 1.430 2.206", "H -0.760 -0.755 -1.305", "H 0.564 2.030 -0.852", "H 3.475 -2.572 -1.470", "H 4.635 -0.402 -1.014", "H 3.543 -0.798 -3.229", "H -2.344 -0.244 -1.332", "H -3.166 1.668 -0.275", "H -4.469 -0.297 -0.351", "H -1.630 -1.335 1.508", "H 0.205 0.872 1.839", "H -1.302 -2.849 1.601", "H -0.573 2.539 0.791", "H -1.461 2.707 -0.454", "H 0.549 -1.681 1.562", "H -1.324 0.944 1.946"], "saddle 3": ["O -0.485 0.060 1.266", "Si -0.296 -1.003 -0.007", "O -0.399 -2.607 0.394", "Ge -0.830 -0.270 -2.211", "Ge -3.431 -1.139 0.155", "O 1.405 -0.872 -0.208", "O 2.180 -1.310 0.951", "O 2.907 0.973 2.177", "O 0.932 2.480 0.997", "O 2.295 1.560 -1.267", "H -1.404 0.150 1.565", "H -1.306 -2.920 0.538", "H -1.642 1.038 -2.130", "H -1.700 -1.331 -2.916", "H 0.404 -0.002 -3.113", "H -4.132 -2.568 0.217", "H -4.220 -0.496 1.381", "H -4.345 -0.532 -0.993", "H 2.451 -0.444 1.372", "H 3.769 1.288 1.866", "H 2.252 1.625 1.822", "H 0.323 1.717 1.106", "H 1.339 2.324 0.115", "H 1.861 1.620 -2.132", "H 2.071 0.657 -0.947"]}, "run_times": ["search by a learned potential (OrbMol-v2) plus a model of solvation (25 atoms): 576 s on 32 vCPUs (AMD EPYC).", "convergence of saddles, with the descents to their ends, by B3LYP-D4 in C-PCM water, in PySCF, 3 runs (25 atoms): 533 to 788 s each on 8 vCPUs (AMD EPYC).", "relaxation of the lowest candidates by B3LYP-D4 in C-PCM water, in PySCF, 4 runs (25 atoms): 218 to 491 s each on 8 vCPUs (AMD EPYC).", "vibrations by B3LYP-D4 in C-PCM water, in PySCF, 9 runs (13 to 25 atoms): 135 to 1,054 s each on 16 vCPUs (AMD EPYC, Intel Xeon).", "def2-TZVPD single points in PySCF, in four functionals in SMD water, and in ωB97M-V also in C-PCM and a vacuum, 13 runs (3 to 25 atoms): 18 to 1,248 s each on 4 vCPUs (AMD EPYC, Intel Xeon).", "search by a learned potential (OrbMol-v2) plus a model of solvation, 4 runs (12 to 14 atoms): 92 to 329 s each on 16 vCPUs (AMD EPYC, Intel Xeon).", "relaxation of the lowest candidates by B3LYP-D4 in C-PCM water, in PySCF, 6 runs (3 to 14 atoms): 17 to 197 s each on 4 vCPUs (AMD EPYC).", "vibrations by B3LYP-D4 in C-PCM water, in PySCF, 4 runs (3 to 12 atoms): 7 to 170 s each on 4 vCPUs (AMD EPYC).", "search by a learned potential (OrbMol-v2) plus a model of solvation, with no result as it stopped with an error: 42 s on 16 vCPUs (Intel Xeon).", "search by a learned potential (OrbMol-v2) plus a model of solvation, 2 runs (3 to 4 atoms): 10 to 60 s each on 4 vCPUs (AMD EPYC)."]}